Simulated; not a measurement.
{"formula": "Ti2PS", "space_group": "R3m", "property": "electric field gradients and quadrupole couplings", "method": {"name": "r²SCAN", "program": "dft", "known_error": "In our tests on 74 crystals, 83 quadrupole couplings of various elements lay typically 10% from the measured ones, and within 25% four times in five, though small ones can be far off."}, "notes": ["The gradients are for atoms at rest. Vzz is the tensor's principal value of largest size. A coupling is the size of eQVzz/h, for the isotope's tabulated quadrupole moment Q (Stone, IAEA, INDC(NDS)-0833, 2021). A site's number counts its element's sites in the structure's order."], "caution": "Some of these results are doubtful; see the notes after them.", "structure": {"cell": {"a": 3.441, "c": 18.063}, "sites": [["Ti", "3a", 0, 0, 0], ["Ti", "3a", 0, 0, 0.1803], ["P", "3a", 0, 0, 0.5902], ["S", "3a", 0, 0, 0.4212]], "relaxed_in": "r²SCAN", "starting_structure": "a calculated one from the Alexandria database"}, "values": {"sites": {"Ti1": {"Vzz_1e21_V_per_m2": -0.18, "asymmetry": 0.0, "Vzz_axis": "along c", "isotope": "49Ti", "quadrupole_coupling_size_MHz": 1.08, "highest_NQR_line_MHz": 0.231}, "Ti2": {"Vzz_1e21_V_per_m2": 0.42, "asymmetry": 0.0, "Vzz_axis": "along c", "isotope": "49Ti", "quadrupole_coupling_size_MHz": 2.53, "highest_NQR_line_MHz": 0.543}, "P": {"Vzz_1e21_V_per_m2": 0.41, "asymmetry": 0.0}, "S": {"Vzz_1e21_V_per_m2": 1.36, "asymmetry": 0.0, "isotope": "33S", "quadrupole_coupling_size_MHz": 2.29, "highest_NQR_line_MHz": 1.14}}}, "ground_state": {"method": "r²SCAN", "program": "dft", "energy_above_hull_meV_per_atom": 120, "magnetic_order": "none"}, "notes_on_the_results": {"notes": ["At P and S, a coarser mesh of k-points may change the gradient by up to a quarter, or by 0.04 × 10²¹ V/m² where it is small."]}, "run_times": {"this_property": ["r²SCAN single point with electric field gradients (4 atoms, 16,384 k-points): 26 s on 16 vCPUs (Intel Xeon).", "r²SCAN single point with electric field gradients (4 atoms, 6,912 k-points): 18 s on 4 vCPUs (AMD EPYC).", "Together these used 8.1 vCPU-minutes."]}}